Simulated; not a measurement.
{"formula": "LaMg3As3", "space_group": "R-3", "property": "lattice thermal conductivity", "of": {"temperature_K": 600}, "method": {"name": "the phonons' Boltzmann equation with three-phonon, four-phonon and isotope scattering, and wave-like tunnelling between branches, on forces from r²SCAN+rVV10", "program": "The DFT code, phono3py 4.13 and FourPhonon 1.3, with our own scripts for the force constants", "known_error": "In our test of r²SCAN near 300 K on 44 crystals that are bonded in three dimensions, it lay typically 13% above single crystals' measured values and 50% above polycrystals', and one in ten was off by a factor of 2."}, "notes": ["The crystal is taken as perfectly ordered, and any mixing of its elements on one kind of site, as in a solid solution, would usually lower the conductivity, and greatly if their masses differ widely.", "The conductivity is a mean over directions, for the perfect lattice as it is at 0 K, whether or not that survives to this temperature.", "The force constants were fitted to the forces in 100 randomly displaced supercells, with Born charges found by perturbation theory with r²SCAN.", "The strongest bonds set the cubic forces' share, which says little of a loosely held atom.", "The carriers' medians are weighted by the heat that each mode carries, and that of the free path needn't be the product of the other two. These medians follow whichever modes still carry the heat, so more scattering can raise them.", "Branches are counted from the lowest at each wavevector.", "The phonons' mesh has 729 wavevectors, and a listed mode's share of the heat is that of all its equivalent wavevectors together. The modes nearest Γ also stand for the longer waves that the mesh misses, so their shares, and those of the lowest frequencies, depend on the mesh.", "Tunnelling between branches is in the conductivity, and is left out of the shares of the heat and of the medians.", "Wavevectors q are in the reciprocal axes of the conventional cell.", "The remaining notes are on the crystal's structure and ground state.", "The gap in r²SCAN+rVV10 is typically 20 to 30% too narrow, by our tests."], "values": {"conductivity_W_per_m_K": 2.1, "conductivity_by_axis_W_per_m_K": {"a": 2.1, "b": 2.1, "c": 2.1}, "isotopically_pure_conductivity_W_per_m_K": 2.1, "conductivity_in_100_nm_grains_W_per_m_K": 1.5, "conductivity_by_axis_within_one_100_nm_grain_W_per_m_K": {"a": 1.5, "b": 1.5, "c": 1.5}, "frequency_below_which_heat_is_carried_in_100_nm_grains_cm-1": {"50%": 54, "90%": 113}, "percent_of_heat_by_the_lowest_three_branches_in_100_nm_grains": 77, "lattice_thermal_diffusivity_mm2_per_s": 1.3, "isochoric_heat_capacity_MJ_per_m3_K": 1.59, "heat_carriers": {"median_free_path_nm": 28, "median_speed_km_per_s": 2.7, "median_lifetime_ps": 9.5, "percent_of_heat_capacity_that_carries_half_the_heat": 0.63}, "frequency_below_which_heat_is_carried_cm-1": {"50%": 45, "90%": 93}, "percent_of_heat_by_frequency_cm-1": {"0 to 20": 13, "20 to 40": 33, "40 to 60": 25, "60 to 80": 14, "80 to 100": 7, "100 to 120": 2, "120 to 140": 1, "over 140": 5}, "percent_of_heat_by_branch": {"1": 33, "2": 24, "3": 27, "4": 3, "5": 1, "6": 1, "7 to 42": 10}, "modes_that_carry_the_most_heat": [{"branch": 1, "at": "q = (1/9, 0, 0)", "equivalent_wavevectors": 6, "frequency_cm-1": 15, "speed_km_per_s": 2.7, "lifetime_ps": 120, "percent_of_heat": 8.3}, {"branch": 3, "at": "q = (1/9, 0, 0)", "equivalent_wavevectors": 6, "frequency_cm-1": 28, "speed_km_per_s": 4.9, "lifetime_ps": 23, "percent_of_heat": 5.1}, {"branch": 3, "at": "q = (0, 0, 1/3)", "equivalent_wavevectors": 2, "frequency_cm-1": 24, "speed_km_per_s": 4.6, "lifetime_ps": 45, "percent_of_heat": 2.9}, {"branch": 2, "at": "q = (1/9, 0, 0)", "equivalent_wavevectors": 6, "frequency_cm-1": 19, "speed_km_per_s": 3.3, "lifetime_ps": 24, "percent_of_heat": 2.4}, {"branch": 1, "at": "q = (1/9, 0, 1/3)", "equivalent_wavevectors": 6, "frequency_cm-1": 21, "speed_km_per_s": 2.6, "lifetime_ps": 42, "percent_of_heat": 2.2}, {"branch": 1, "at": "q = (0, 1/9, 1/3)", "equivalent_wavevectors": 6, "frequency_cm-1": 21, "speed_km_per_s": 2.6, "lifetime_ps": 40, "percent_of_heat": 2.2}, {"branch": 2, "at": "q = (1/9, 0, 1/3)", "equivalent_wavevectors": 6, "frequency_cm-1": 23, "speed_km_per_s": 3.1, "lifetime_ps": 26, "percent_of_heat": 1.9}, {"branch": 2, "at": "q = (0, 1/9, 1/3)", "equivalent_wavevectors": 6, "frequency_cm-1": 23, "speed_km_per_s": 3.1, "lifetime_ps": 24, "percent_of_heat": 1.8}], "heat_capacity_weighted_anharmonic_linewidth_percent_of_frequency": 2.6, "cubic_forces_at_classical_thermal_displacements_percent_of_harmonic": 27, "four_phonon_percent_of_heat_carrying_phonons_scattering": 6, "tunnelling_percent_of_conductivity": 9}, "structure": {"cell": {"a": 7.605, "c": 21.424}, "sites": [["La", "6c", 0, 0, 0.1666], ["Mg", "18f", 0.0068, 0.317, 0.6212], ["As", "18f", 0.004, 0.3512, 0.4146]], "relaxed_in": "r²SCAN+rVV10", "starting_structure": "a calculated one from the Alexandria database"}, "ground_state": {"method": "r²SCAN+rVV10", "program": "dft", "energy_above_hull_meV_per_atom": 31, "magnetic_order": "none"}, "notes_on_the_results": {"notes": ["The conductivity would be 6% higher without four-phonon scattering, and unchanged in the relaxation-time approximation.", "Our own correction for the longest sound waves, which phono3py's mesh samples poorly, gives 13% of the conductivity.", "The grains' walls are taken to scatter every phonon. The conductivity in grains includes 0.19 W/(m K) of tunnelling, which was calculated again with the walls' scattering added to the modes' widths. The values by axis within one grain include tunnelling.", "Tunnelling isn't calculated again for the mean values without four-phonon scattering and with one isotope of each element, but is held at 0.19 W/(m K).", "By the fitted force constants, the lowest optical mode at Γ is 90 cm⁻¹, moving the atoms mostly along c, with 91% of its kinetic energy on La; and the lowest mode of the waves that double the cell, at q = (1/2, 0, 1/2), is 58 cm⁻¹, with 44% of its kinetic energy on As, 43% on La and 13% on Mg. A mode can be low because its atoms are heavy, so these shares needn't show which atom is held most loosely.", "A separate calculation of its harmonic spectrum, by frozen waves, found no imaginary mode at its own wavevectors."]}, "run_times": {"this_property": ["Drawing of randomly displaced supercells: 2 s on 4 vCPUs (AMD EPYC).", "r²SCAN+rVV10 single point, 104 runs: from 7 s (42 atoms, 6 k-points) to 54 s (70 atoms, 9 k-points) on 16 vCPUs, summing to 41 min.", "r²SCAN DFPT permittivity and Born charges with their ground state (14 atoms, 50 k-points, further k-points of its own for the field's response): 19 s on 16 vCPUs (AMD EPYC).", "phono3py and FourPhonon, phonon Boltzmann transport with three-phonon scattering and randomly sampled four-phonon processes, after a fit of force constants to given forces (14 atoms, 729 three-phonon q-points): 6.8 min on 16 vCPUs (AMD EPYC).", "Together these used 13 vCPU-hours."]}}